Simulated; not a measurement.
{"formula": "La6GeAs2Te3", "space_group": "C2/m", "property": "orbital make-up of the electronic states", "method": {"name": "r²SCAN+rVV10, with Löwdin's projections of the states", "program": "our DFT code", "known_error": "In our tests on 61 crystals, our DFT code and VASP agreed within 0.05 eV on a centre and 1 point on a share nine times in ten, but another choice of orbitals often changes a share by 10 to 60% of itself, and typically moves a centre by 0.1 eV, or by 0.3 for an early metal's d and 0.7 for a metal's p."}, "notes": ["Our DFT code projects the states on free atoms' orbitals, made orthogonal by Löwdin's method, and our own script averages over energy, so counts and shares are approximate.", "A shell's centre is the mean energy of the middle 80% of its filled states, over all its element's atoms, and its marks are the means around their 10% and 90% points. Its count includes its share of the bonds, so a formally empty shell has one too.", "Energies are from the Fermi level, and states are counted down to −12 eV, or −17 for La 5d, Ge 4s, Ge 4p, As 4s, As 4p, Te 5s and Te 5p. A shell may have gaps between its marks, so its centre is a mean and needn't be a level. Weight in a distant band can pull a mark far out, and the centre too.", "Densities of states are of both spins, and are converged to about 5%, except beside narrow peaks and in dips. Those at the Fermi level are averaged over about 0.1 eV, so beside a steep edge they take in its tail.", "The rest of the states lies in shells that aren't named, such as most elements' outer s, or in no orbital, as between the atoms. Most metals' empty p shells aren't projected on, so their neighbours' counts and shares take in part of that weight.", "The d shell of La is wide enough to take in part of the neighbours' states, so its weight in the filled states and at the Fermi level can be too high.", "The f shell of La is empty in the free atom, so its count is mixed in from other states, and its weight in the filled states and at the Fermi level depends much on the projection.", "These states are calculated without spin–orbit coupling, which would split Te 5p."], "structure": {"cell": {"a": 19.64, "b": 4.448, "c": 9.03, "beta": 104.57}, "sites": [["La", "4i", 0.1601, 0, 0.096], ["La", "4i", 0.1721, 0, 0.5692], ["La", "4i", 0.4951, 0, 0.7654], ["Ge", "2a", 0, 0, 0], ["As", "4i", 0.3326, 0, 0.6652], ["Te", "2c", 0, 0, 0.5], ["Te", "4i", 0.3325, 0, 0.1673]], "relaxed_in": "r²SCAN+rVV10", "starting_structure": "a calculated one from the Alexandria database"}, "values": {"filled_shells": {"La 5d": {"electrons_per_atom": 2.0, "centre_eV": null, "lower_mark_eV": null, "upper_mark_eV": -0.6}, "La 4f": {"electrons_per_atom": 0.2, "centre_eV": -2.11, "lower_mark_eV": -5.0, "upper_mark_eV": -0.4}, "Ge 4s": {"electrons_per_atom": 1.3, "centre_eV": -7.65, "lower_mark_eV": -7.7, "upper_mark_eV": -7.2}, "Ge 4p": {"electrons_per_atom": 3.0, "centre_eV": -1.35, "lower_mark_eV": -2.1, "upper_mark_eV": -1.1}, "As 4s": {"electrons_per_atom": 1.5, "centre_eV": -10.52, "lower_mark_eV": -10.6, "upper_mark_eV": -10.5}, "As 4p": {"electrons_per_atom": 3.8, "centre_eV": -2.54, "lower_mark_eV": -3.4, "upper_mark_eV": -2.1}, "Te 5s": {"electrons_per_atom": 1.6, "centre_eV": -11.85, "lower_mark_eV": -12.0, "upper_mark_eV": -11.6}, "Te 5p": {"electrons_per_atom": 4.4, "centre_eV": -3.58, "lower_mark_eV": -4.3, "upper_mark_eV": -2.5}}, "states_at_the_fermi_level_per_eV_per_atom": 0.38, "mean_states_per_eV_per_atom_in_ranges_from_the_fermi_level": {"−1.5 to 0 eV": 0.39, "−0.3 to 0 eV": 0.31, "0 to 0.3 eV": 0.42, "0 to 1.5 eV": 0.81}, "shares_at_the_fermi_level_percent": {"La 5d": 76, "La 4f": 10, "Te 5p": 4, "Ge 4p": 3, "As 4p": 3, "the rest": 4}, "states_at_the_fermi_level_per_eV_per_atom_of_its_element": {"La 5d": 0.59, "La 4f": 0.079, "Ge 4s": 0.002, "Ge 4p": 0.12, "As 4s": 0.002, "As 4p": 0.058, "Te 5s": 0.002, "Te 5p": 0.066}}, "ground_state": {"method": "r²SCAN+rVV10", "program": "our DFT code", "energy_above_hull_meV_per_atom": 1, "magnetic_order": "none"}, "notes_on_the_results": {"notes": ["Part of La 5d lies far down, among the s bands, which pull its lower mark down to −8.0 eV, and can pull its centre too, which comes out at −2.77 eV, so neither is given as a value.", "Within 1.5 eV of the Fermi level the density of states, per eV and atom and averaged over about 0.1 eV, is highest (2.24) at the upper end of that range. Within 1.5 eV of the Fermi level it is lowest (0.077) at −0.80 eV."]}, "run_times": {"this_property": ["Our DFT code, r²SCAN+rVV10 single point with density of states (12 atoms, 256 k-points, 1,800-point k-mesh for the density of states): 2.2 min on 16 vCPUs (AMD EPYC)."]}}